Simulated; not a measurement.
{"formula": "Y3Sc2Al3O12", "space_group": "Ia-3d", "property": "a calculation that gave no result", "of": "a U for most anions' p and metals' d shells, and the gap", "method": {"name": "ACBN0, starting from the crystal as relaxed in r²SCAN", "program": "Octopus 16.4", "in_general": "ACBN0 gives most anions' p shells and most metals' filled or filling d shells a U, from their Hartree–Fock energy, self-consistently in PBEsol without spin–orbit coupling. Its orbitals aren't orthogonalised, which can change gaps by 1 eV. A magnet starts from its ground state's order, and its orbitals' states aren't searched. On 67 crystals, four magnetic, our tests missed measured gaps by 0.5 eV on average, and by up to 2.4. Our own scripts read the gaps from them."}, "notes": ["Its times may leave out other runs that it had begun."], "structure": {"cell": {"a": 12.333}, "sites": [["Y", "24c", 0.125, 0, 0.25], ["Sc", "16a", 0, 0, 0], ["Al", "24d", 0.375, 0, 0.25], ["O", "96h", 0.0315, 0.0568, 0.6568]], "relaxed_in": "r²SCAN", "starting_structure": "a calculated one from the Materials Project"}, "notes_on_the_results": {"notes": ["The calculation was stopped at our limit on time or memory, which doesn't show that ACBN0 fails here."]}, "run_times": {"this_calculation": ["Octopus, PBEsol ACBN0 self-consistent DFT+U ground state, unfinished (80 atoms, 2×2×2 k-mesh, 64×64×64 real-space grid): 9.8 h on 60 vCPUs (Intel Xeon)."]}}